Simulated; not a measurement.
{"formula": "CaCo2O2(PO4)2", "space_group": "Fddd", "property": "magnetic moments under pressure", "method": {"name": "r²SCAN+U (U = 2.3 eV on Co), from cells of slightly less and more volume with the shape and atoms relaxed, at 0 K", "program": "dft", "known_error": "In our tests of r²SCAN on three strongly magnetic metals, the net moment's fall with pressure was within 12% of the measured one in two of them, but three times too small in YFe₂, and in 29 crystals whose d ln m/d ln V was 1 or more, another meta-GGA found no magnetic order in half, and typically differed by a factor of two in the rest."}, "notes": ["The remaining notes are on the crystal's structure and ground state.", "r²SCAN+U can choose the wrong magnetic order, or give one to a crystal that really has none."], "caution": "Some of these results are doubtful; see the notes after them.", "values": {"log_moment_slope_with_log_volume": 0.83, "hydrostatic_bulk_modulus_GPa": 115}, "structure": {"origin_choice": 2, "cell": {"a": 7.339, "b": 11.085, "c": 15.638}, "sites": [["Ca", "8a", 0.125, 0.125, 0.125], ["Co", "16d", 0.5, 0.5, 0.5], ["P", "16g", 0.125, 0.125, 0.3336], ["O", "16g", 0.125, 0.125, 0.5401], ["O", "32h", 0.0443, 0.3733, 0.2231], ["O", "32h", 0.1205, 0.0119, 0.858]], "relaxed_in": "r²SCAN+U (U = 2.3 eV on Co)", "starting_structure": "a calculated one from the Alexandria database"}, "ground_state": {"method": "r²SCAN+U", "program": "dft", "energy_above_hull_meV_per_atom": 141, "magnetic_order": "ferromagnetic", "kind_of_order_is_decided_in_this_method": false}, "notes_on_the_results": {"notes": ["With 2% less and more volume (steps of 0.02 in ln V), and the shape and atoms relaxed, in the same magnetic order, the pressure changes by +2.42 and −2.18 GPa, which is a bulk modulus of 115 GPa. Each 1% of volume changes a by 0.32%, b by 0.36% and c by 0.32%.", "The integral of the spin density's size, which is 0.39 μB per atom, changes by −1.59% when squeezed and by +1.73% when stretched, so d ln m/d ln V is 0.83. The net moment changes by −0.079 and +0.084 μB per formula unit.", "Its elastic constants didn't settle whether the structure is mechanically stable, and these results are for it with its symmetry kept.", "The remaining notes are on the crystal's structure and ground state.", "The magnetic order is undecided, since the lowest states are too close to rank with confidence.", "The crystal comes out as a metal with its U, which suits insulators: a U favours moments, and an order of charges or orbitals that would open a gap can be missed."]}, "run_times": {"this_property": ["r²SCAN+U relaxation in a fixed cell, 6 runs (30 atoms, 320 k-points, spin-polarised): from 2.1 min (3 steps) to 4.1 min (5 steps) on 16 vCPUs (Intel Xeon), summing to 17 min."]}}